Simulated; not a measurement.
{"series": "Loss of OSiMe3 from M(OSiMe3)3 as a radical, in the gas", "what_changes": "the central atom, M", "about": "These values are gathered from the members' own records, and the series may have further members that aren't given here. A pair of members is compared in the methods that have both. The methods disagree on it if two put it in opposite orders, each by more than any stated margin, and it's otherwise too close to tell if one is within that margin. Signs are counted likewise. A percentage is null where the mean size is within the margin. Agreement between methods doesn't show that they're right.", "quantities": [{"quantity": "the reaction's enthalpy at 298 K, in kJ/mol", "methods_and_checks": [{"for": ["Sc(OSiMe3)3", "Y(OSiMe3)3", "La(OSiMe3)3"], "about": "Single points, in Gaussian bases, on PBE0-D3(BJ) structures, with shared vibrational and spin–orbit terms. CCSD(T) is in a triple-zeta basis, with MP2's correction to quadruple zeta. A member may never have been made. The check that follows covers only the members that are marked as within it. On 30 measured transition metals' bond enthalpies (nearly all to F, Cl or methyl, and none of them to Zr or Hf), ωB97M-V is off by a mean of 18 kJ/mol (4.8%), and passes the marks that were set beforehand."}, {"for": ["B(OSiMe3)3", "Al(OSiMe3)3", "Ga(OSiMe3)3", "In(OSiMe3)3", "P(OSiMe3)3", "As(OSiMe3)3", "Sb(OSiMe3)3", "Bi(OSiMe3)3"], "about": "Single points, in Gaussian bases, on PBE0-D3(BJ) structures, with shared vibrational and spin–orbit terms. CCSD(T) is in a triple-zeta basis, with MP2's correction to quadruple zeta. A member may never have been made. The check that follows covers only the members that are marked as within it. On 36 measured main-group bond enthalpies (nearly all to H, halogens or alkyls, and none of them to Ga or In), ωB97M-V is off by a mean of 10 kJ/mol (3.1%), and passes the marks that were set beforehand."}], "members": [{"member": "Sc(OSiMe3)3", "ωB97M-V": 550.9, "PBE0-D3(BJ)": 531.9, "r²SCAN-D4": 530.4, "ωB97M(2)": 551.8, "CCSD(T)": 571.5}, {"member": "Y(OSiMe3)3", "ωB97M-V": 540.5, "PBE0-D3(BJ)": 513.9, "r²SCAN-D4": 510.3, "ωB97M(2)": 533.1, "CCSD(T)": 545.5}, {"member": "La(OSiMe3)3", "ωB97M-V": 533.7, "PBE0-D3(BJ)": 513.4, "r²SCAN-D4": 507.2, "ωB97M(2)": 525.4, "CCSD(T)": 532.8}, {"member": "B(OSiMe3)3", "ωB97M-V": 633.5, "PBE0-D3(BJ)": 606.5, "r²SCAN-D4": 592.7, "ωB97M(2)": 630.0, "CCSD(T)": 633.1}, {"member": "Al(OSiMe3)3", "ωB97M-V": 568.9, "PBE0-D3(BJ)": 536.6, "r²SCAN-D4": 534.5, "ωB97M(2)": 560.0, "CCSD(T)": 570.8}, {"member": "Ga(OSiMe3)3", "ωB97M-V": 445.8, "PBE0-D3(BJ)": 431.3, "r²SCAN-D4": 423.8, "ωB97M(2)": 454.5, "CCSD(T)": 463.6}, {"member": "In(OSiMe3)3", "ωB97M-V": 369.8, "PBE0-D3(BJ)": 351.4, "r²SCAN-D4": 343.3, "ωB97M(2)": 376.1, "CCSD(T)": 379.3}, {"member": "P(OSiMe3)3", "ωB97M-V": 459.4, "PBE0-D3(BJ)": 437.6, "r²SCAN-D4": 428.1, "ωB97M(2)": 460.4, "CCSD(T)": 462.2}, {"member": "As(OSiMe3)3", "ωB97M-V": 398.6, "PBE0-D3(BJ)": 385.9, "r²SCAN-D4": 379.1, "ωB97M(2)": 406.7, "CCSD(T)": 405.6}, {"member": "Sb(OSiMe3)3", "ωB97M-V": 400.7, "PBE0-D3(BJ)": 388.4, "r²SCAN-D4": 383.3, "ωB97M(2)": 408.7, "CCSD(T)": 409.7}, {"member": "Bi(OSiMe3)3", "ωB97M-V": 349.8, "PBE0-D3(BJ)": 341.6, "r²SCAN-D4": 338.1, "ωB97M(2)": 360.9, "CCSD(T)": 362.7}], "agreement": {"margin": 4.0, "all methods": {"on_each_member's_sign": {"agree": 11, "disagree": 0}, "on_each_pair's_order": {"agree": 51, "disagree": 0, "too_close_to_tell": 4}}, "PBE0-D3(BJ) against ωB97M-V": {"on_each_member's_sign": {"agree": 11, "disagree": 0}, "on_each_pair's_order": {"agree": 53, "disagree": 0, "too_close_to_tell": 2}, "mean_difference": -19.4, "mean_absolute_difference_as_percent_of_the_mean_size": 4.1, "mean_absolute_difference_in_changes_between_members_as_percent_of_their_mean_size": 7.8}, "r²SCAN-D4 against ωB97M-V": {"on_each_member's_sign": {"agree": 11, "disagree": 0}, "on_each_pair's_order": {"agree": 53, "disagree": 0, "too_close_to_tell": 2}, "mean_difference": -25.5, "mean_absolute_difference_as_percent_of_the_mean_size": 5.3, "mean_absolute_difference_in_changes_between_members_as_percent_of_their_mean_size": 9.0}, "ωB97M(2) against ωB97M-V": {"on_each_member's_sign": {"agree": 11, "disagree": 0}, "on_each_pair's_order": {"agree": 54, "disagree": 0, "too_close_to_tell": 1}, "mean_difference": 1.45, "mean_absolute_difference_as_percent_of_the_mean_size": 1.4, "mean_absolute_difference_in_changes_between_members_as_percent_of_their_mean_size": 8.0}, "CCSD(T) against ωB97M-V": {"on_each_member's_sign": {"agree": 11, "disagree": 0}, "on_each_pair's_order": {"agree": 52, "disagree": 0, "too_close_to_tell": 3}, "mean_difference": 7.75, "mean_absolute_difference_as_percent_of_the_mean_size": 1.7, "mean_absolute_difference_in_changes_between_members_as_percent_of_their_mean_size": 7.6}}}, {"quantity": "the length of the bond that breaks, in Å", "methods_and_checks": ["Relaxed in PBE0-D3(BJ), in the DFT code. On 33 measured gas-phase bond lengths, PBE0-D3(BJ) is off by a mean of 0.009 Å (0.5%), and passes the marks that were set beforehand."], "members": [{"member": "Sc(OSiMe3)3", "PBE0-D3(BJ)": 1.889}, {"member": "Y(OSiMe3)3", "PBE0-D3(BJ)": 2.042}, {"member": "La(OSiMe3)3", "PBE0-D3(BJ)": 2.152}, {"member": "B(OSiMe3)3", "PBE0-D3(BJ)": 1.364}, {"member": "Al(OSiMe3)3", "PBE0-D3(BJ)": 1.676}, {"member": "Ga(OSiMe3)3", "PBE0-D3(BJ)": 1.755}, {"member": "In(OSiMe3)3", "PBE0-D3(BJ)": 1.961}, {"member": "P(OSiMe3)3", "PBE0-D3(BJ)": 1.632}, {"member": "As(OSiMe3)3", "PBE0-D3(BJ)": 1.775}, {"member": "Sb(OSiMe3)3", "PBE0-D3(BJ)": 1.942}, {"member": "Bi(OSiMe3)3", "PBE0-D3(BJ)": 2.038}]}]}